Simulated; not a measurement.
{"title": "Condensation, on hydroxylated α-Al₂O₃(0001), with 15.3 bridging OH per nm²: first TaCl₅ binds at O–H and loses Cl as HCl; then H₂O replaces the grafted group's Cl with OH, releasing HCl (four times); and in this step the grafted group loses OH as H₂O to another O–H", "sort": "condensation", "process": "Steps of this sort occur in a film's cross-linking during atomic layer deposition. These molecules and this surface are one of many combinations that were calculated for comparison, and need not be a working process.", "equation": "O–H* + O–Ta(OH)₄* → (O)₂Ta(OH)₃* + H₂O", "notation": "A star marks what is bound to the surface. The atoms before a grafted atom count the surface's hydrogens that its ligands have taken, and it may be bonded to more.", "surface": "hydroxylated α-Al₂O₃(0001), with 15.3 bridging OH per nm², carrying the product of O–H* + TaCl₅ → O–TaCl₄* + HCl, and then of O–TaCl₄* + H₂O → O–TaCl₃(OH)* + HCl, and then of O–TaCl₃(OH)* + H₂O → O–TaCl₂(OH)₂* + HCl, and then of O–TaCl₂(OH)₂* + H₂O → O–TaCl(OH)₃* + HCl, and then of O–TaCl(OH)₃* + H₂O → O–Ta(OH)₄* + HCl. Its Ta atom is bonded to one O and two OH of the face's own", "molecules": ["TaCl₅, tantalum pentachloride", "H₂O, water"], "series": [{"series": "on several surfaces: first TaCl₅ binds at X–H and loses Cl as HCl; then H₂O replaces the grafted group's Cl with OH, releasing HCl (four times); and in this step the grafted group loses OH as H₂O to another X–H", "what_changes": "the surface", "here": "hydroxylated α-Al₂O₃(0001), with 15.3 bridging OH per nm²"}], "method": {"slab": "The slab was cut from the bulk crystal, with 4 Al–O₃–Al layers, of which the lowest is held. Each outer Al was replaced by three H. Its back is bare and relaxed. The cell has r²SCAN+rVV10's own lattice constants. For this record DFT relaxed all but the 35 held atoms of the slab's 162 (Al₄₉TaH₂₄O₈₈), in a periodic cell of 12.58 by 12.58 Å at 120° (1.37 nm²) that is 22.5 Å high. Any DFT that went into making the slab beforehand, as for its lattice constants, was done in our DFT code, another plane-wave PAW code.", "dft": "Plane-wave PAW DFT in VASP 6.6.1, with a cutoff of 500 eV, the Γ point alone, Gaussian smearing of 0.01 eV and a dipole correction. Each gas is one molecule in a box, at the same cutoff. The PAW datasets are VASP's Al, H_GW, O_GW_new and Ta_sv_GW, whose projectors are applied in real space on slabs. Structures were converged on r²SCAN+rVV10's own forces, to 0.03 eV/Å unless a doubt says otherwise, by our optimiser, in which a learned potential only chooses the next point. Each energy is then a single point from a fresh start, with its total moment held at a whole number. Where a closed shell on a slab had orbitals that polarise easily, or a narrow gap, a start with opposed moments was tried too, and a triplet if that won, if the gap was narrow or, in r²SCAN+rVV10, if one atom had filled and empty levels close together. A molecule with a small gap was tried at other total moments. Other methods began from r²SCAN+rVV10's moments, and on a slab kept an open shell's total. The lowest state is given, and that search can miss a lower one. The values in HSE06-D3(BJ), rev-vdW-DF2 and RPBE are such single points on r²SCAN+rVV10's structures, and not those methods' own minima or saddles. RPBE has no dispersion term, so can put a state that dispersion binds, as it does a large adsorbed molecule, far too high. Short launches in RPBE start each run, seed its spins, and print the charges of r²SCAN+rVV10's orbitals, which they then hold still. Their energies and forces, of which VASP can warn, aren't used.", "search": "Paths were searched with the potential PET-MAD (PET-MAD-S 1.6, learned from r²SCAN without spin), with D3(BJ) added. From 27 choices of reacting atoms it relaxed 219 poses with the bonds half made, tried to climb from 32 of them to saddles, and drove the bonds from 20 other starts, and found 41 paths, repeats included. The choices were of these sorts: at an OH bonded to two Al and one Ta, with that group's own hydrogen; at an OH bonded to two Al, with that group's own hydrogen; at an OH bonded to two Al and one Ta, with the proton of a neighbour, an OH bonded to two Al; at an OH bonded to two Al and one Ta, with the proton of a neighbour, an OH bonded to two Al and one Ta; at an OH bonded to two Al, with the proton of a neighbour, an OH bonded to two Al. A second learned potential made 187 further searches for saddles. The path that is given began as the second potential's proposal. 10 of the lowest paths were then tried in DFT. The record gives one that runs downhill from the gas if there is one, and otherwise the lowest, preferring those without side reactions. Each saddle has a negative curvature in DFT, and was followed down on both sides. A lower path, or another reaction altogether, may exist.", "zero_point_terms": "They are harmonic, from the vibrations of 7 atoms at and around the reacting bonds, with all the others held. Each is for r²SCAN+rVV10's own states, and needn't suit a method whose value is between others. DFT's are from central differences of 0.03 Å, which soften the turning of an X–H, so that a free H₂'s or HF's reads up to about 200i cm⁻¹. "}, "known_errors": ["This sort of step hasn't been checked against measurements. Where 17 of our saddles' energies from the gas were set against experiments, mostly for small molecules on silicon and metals, r²SCAN+rVV10 was off by 0.38 eV on average (70% of their mean size), and too low in 16. On the same structures the error was 0.30 eV (55%) in rev-vdW-DF2, 0.28 eV (51%) in RPBE. These checks, and any counts of repeated searches, are from calculations in our DFT code, another code. On our DFT code's structures for 81 cases, VASP's barriers and energies differed from that code's by a mean 0.016 eV in r²SCAN+rVV10 (1.4% of their mean size), by 0.009 eV or less in HSE06-D3(BJ) and RPBE (under 1%), and by 0.031 eV in rev-vdW-DF2 (3%). In the 38 quickest of 64 cases that were repeated whole, r²SCAN+rVV10's values differed by a median 0.013 eV (1%). But three of those searches ended with another path or site, and had values up to fourfold, or 1.5 eV, apart.", "In 97 random steps of this kind, searched with one potential, a second search with twice the tries found a path more than 0.1 eV lower, or one with no barrier, in 16, where barriers averaged 0.9 eV. Three slower ones hadn't ended, and neither search can find a mechanism that wasn't among its routes.", "In our DFT code, a finer k-mesh moved barriers and reaction energies by under 0.01 eV on average (under 1%), and by 0.17 eV at most.", "Energies are electronic ones, extrapolated to no smearing, with no zero-point, thermal or entropy terms and no spin–orbit coupling. They hold for this slab and coverage, and the slab's size wasn't varied for this case."], "reacting_bonds": {"site_and_mechanism": "at an OH bonded to two Al and one Ta, with that group's own hydrogen", "bonds_to_form": ["H134–O153"], "bonds_to_break": ["O114–H134"], "bonds_free_to_break_or_stay": ["Ta152–O153"]}, "outcome": "One saddle was found on the path. The path's largest rise is from the surface before the step to the products apart.", "values": [{"quantity": "barrier", "definition": "The energy of the saddle less that of the surface before the step. The path itself starts 0.19 eV above the latter, and no barrier between those two was calculated.", "eV": {"r²SCAN+rVV10": 0.51, "HSE06-D3(BJ)": 0.54, "rev-vdW-DF2": 0.48, "RPBE": 0.55}, "agreement": "The slab's 3 methods with dispersion span 0.06 eV, or 12% of r²SCAN+rVV10's value.", "zero_point_term_to_add_eV": {"r²SCAN+rVV10": -0.1}}, {"quantity": "reverse barrier", "definition": "The energy of the saddle less that of the path's end.", "eV": {"r²SCAN+rVV10": 0.09, "HSE06-D3(BJ)": 0.11, "rev-vdW-DF2": 0.08, "RPBE": 0.12}, "agreement": "The slab's 3 methods with dispersion span 0.03 eV.", "zero_point_term_to_add_eV": {"r²SCAN+rVV10": -0.1}}, {"quantity": "largest rise", "definition": "Each method's own largest rise from one state to a later one, between the reactants and the products, among the states that it calculated. In r²SCAN+rVV10 it's from the surface before the step to the products apart.", "eV": {"r²SCAN+rVV10": 0.85, "HSE06-D3(BJ)": 0.68, "rev-vdW-DF2": 0.69, "RPBE": 0.55}, "agreement": "The slab's 3 methods with dispersion span 0.17 eV, or 20% of r²SCAN+rVV10's value.", "zero_point_term_to_add_eV": {"r²SCAN+rVV10": -0.13}}, {"quantity": "reaction energy", "definition": "The energy of the products apart less that of the surface before the step. It's negative where the step releases energy. The surface after was relaxed from this path's end, and may not be in its lowest form.", "eV": {"r²SCAN+rVV10": 0.85, "HSE06-D3(BJ)": 0.68, "rev-vdW-DF2": 0.69, "RPBE": 0.07}, "agreement": "The slab's 3 methods with dispersion agree on the sign, and span 0.17 eV, or 20% of r²SCAN+rVV10's value. RPBE, without dispersion, has the same sign as r²SCAN+rVV10.", "zero_point_term_to_add_eV": {"r²SCAN+rVV10": -0.13}}, {"quantity": "reaction energy to the lowest product found", "definition": "The same equation's energy, to the lowest product of a separate search over sites and conformers, which a learned potential proposed and DFT relaxed. No path to that product was calculated. This case's series take this value. Its route or site, before it relaxed: with the Ta set on three O of the face's, in a search over the places beside its anchor. In it O114 is bonded to H134, Al110 and Al100; O128 is bonded to H148, Al109 and Al100; O132 is bonded to Al106, Ta152 and Al104; Ta152 is bonded to O121, O132, O159, O161, O156 and O113.", "eV": {"r²SCAN+rVV10": 0.48, "HSE06-D3(BJ)": 0.36, "rev-vdW-DF2": 0.36, "RPBE": -0.01}, "agreement": "The slab's 3 methods with dispersion agree on the sign, and span 0.12 eV, or 25% of r²SCAN+rVV10's value."}, {"quantity": "reaction energy before anything leaves", "definition": "The energy of the path's end less that of the surface before the step.", "eV": {"r²SCAN+rVV10": 0.42, "HSE06-D3(BJ)": 0.42, "rev-vdW-DF2": 0.4, "RPBE": 0.43}, "agreement": "The slab's 3 methods with dispersion agree on the sign, and span 0.02 eV, or 5% of r²SCAN+rVV10's value. RPBE, without dispersion, has the same sign as r²SCAN+rVV10.", "zero_point_term_to_add_eV": {"r²SCAN+rVV10": 0.0}}, {"quantity": "desorption energy of what leaves", "definition": "The energy of the products apart less that of the path's end. It includes the surface's relaxation afterwards, and no barrier to it was searched for.", "eV": {"r²SCAN+rVV10": 0.43, "HSE06-D3(BJ)": 0.25, "rev-vdW-DF2": 0.29, "RPBE": -0.36}, "agreement": "The slab's 3 methods with dispersion agree on the sign, and span 0.18 eV, or 42% of r²SCAN+rVV10's value. RPBE, without dispersion, has the opposite sign to r²SCAN+rVV10.", "zero_point_term_to_add_eV": {"r²SCAN+rVV10": -0.13}}], "rate_constants": {"about": "log₁₀ of rates in s⁻¹ over one saddle at one site, by harmonic transition-state theory. Each takes its method's energies, and r²SCAN+rVV10's quantum vibrations of the atoms that the zero-point terms cover, with those under 50 cm⁻¹ raised to that. The spread is that of the methods with dispersion. It isn't the whole error, since tunnelling, other paths, anharmonic motion and the other atoms' entropy are left out. None is given where a barrier is too low for the theory, or from a molecule that the method binds by under 3kT. They haven't been checked against measurements, and aren't rates of growth or etching.", "tables": [{"of": "From the surface before the step over the saddle. The products lie above this saddle, so the whole step can be far slower.", "rates": [{"celsius": 100, "log10_per_second": {"r²SCAN+rVV10": 7.2, "HSE06-D3(BJ)": 6.8, "rev-vdW-DF2": 7.6, "RPBE": 6.6}, "spread_in_decades": 0.8}, {"celsius": 200, "log10_per_second": {"r²SCAN+rVV10": 8.4, "HSE06-D3(BJ)": 8.1, "rev-vdW-DF2": 8.7, "RPBE": 7.9}, "spread_in_decades": 0.6}, {"celsius": 300, "log10_per_second": {"r²SCAN+rVV10": 9.1, "HSE06-D3(BJ)": 8.9, "rev-vdW-DF2": 9.4, "RPBE": 8.8}, "spread_in_decades": 0.5}, {"celsius": 400, "log10_per_second": {"r²SCAN+rVV10": 9.7, "HSE06-D3(BJ)": 9.5, "rev-vdW-DF2": 9.9, "RPBE": 9.4}, "spread_in_decades": 0.4}]}]}, "notes": ["HSE06-D3(BJ)'s exact exchange is on VASP's coarser grid (PRECFOCK = Fast). "], "states": {"about": "All of these are r²SCAN+rVV10's, unless a key names another method. An atom's number is its place in the cell, and a bonded neighbour is any atom within about 1.3 times the sum of the covalent radii, which at a saddle can be a mere contact. Energies count from the surface before the step, with any arriving gas far away. An imaginary wavenumber is from DFT's curvature along a direction that the optimiser's model gave, so its size is roughly a lower limit. Stiff vibrations are the harmonic ones above 1300 cm⁻¹, of the atoms around the reacting bonds alone. A slab's gap and edges are those of the whole thin slab at its k-points, surface states and underside included, so they aren't the material's own. Where a molecule has no bound empty level, its LUMO is a state of its box. The dipole is the whole cell's, and is positive where its positive end is on top. Bader's charges are from VASP's smooth valence density, in basins that critic2 found, and in tests lay up to 0.23 e from those of our DFT code (about 6% of Si's, and 10% of H's). ", "in_order": [{"state": "the surface before the step", "is": "a minimum", "energy_eV": 0.0, "lengths_Å": {"H134–O153": 2.3, "O114–H134": 0.98, "Ta152–O153": 2.02}, "stiff_vibrations_per_cm": [3492, 3763], "bonded_neighbours_Å": {"O114": "H134 0.98, Al110 1.85, Al100 2.00, Ta152 2.32", "H134": "O114 0.98", "Ta152": "O121 1.95, O159 1.97, O161 1.99, O156 2.00, O153 2.02, O128 2.25, O114 2.32", "O153": "H155 0.96, Ta152 2.02"}, "bader_charges_e": {"O114": -1.48, "H134": 0.68, "Ta152": 2.97, "O153": -1.25}, "gap_eV": {"r²SCAN+rVV10": 4.97, "HSE06-D3(BJ)": 5.92}, "band_edges_from_the_vacuum_eV": {"r²SCAN+rVV10": {"highest_filled": -6.11, "lowest_empty": -1.14}, "HSE06-D3(BJ)": {"highest_filled": -6.89, "lowest_empty": -0.97}}, "dipole_e_Å": 0.43}, {"state": "the path's start", "is": "a minimum", "energy_eV": 0.19, "lengths_Å": {"H134–O153": 2.19, "O114–H134": 0.97, "Ta152–O153": 2.0}}, {"state": "the saddle", "is": "a saddle", "energy_eV": 0.51, "lengths_Å": {"H134–O153": 1.14, "O114–H134": 1.29, "Ta152–O153": 2.2}, "angles_deg": {"O114–H134–O153": 147, "Ta152–O153–H134": 77}, "imaginary_wavenumber_per_cm": 467, "stiff_vibrations_per_cm": [1610, 1745, 3527], "bonded_neighbours_Å": {"O114": "Al110 1.80, Al100 1.93, Ta152 2.24", "H134": "O153 1.14, Ta152 2.23", "Ta152": "O159 1.95, O121 1.96, O161 1.96, O156 1.97, O128 2.18, O153 2.20, O114 2.24, H134 2.23", "O153": "H155 0.98, H134 1.14, Ta152 2.20"}, "bader_charges_e": {"O114": -1.49, "H134": 0.64, "Ta152": 2.96, "O153": -1.31}, "gap_eV": {"r²SCAN+rVV10": 4.81, "HSE06-D3(BJ)": 5.96}, "dipole_e_Å": 0.31}, {"state": "the path's end", "is": "a minimum", "energy_eV": 0.42, "lengths_Å": {"H134–O153": 0.98, "O114–H134": 2.07, "Ta152–O153": 2.31}, "stiff_vibrations_per_cm": [1702, 3195, 3543], "bonded_neighbours_Å": {"O114": "Al110 1.79, Al100 1.90, Ta152 2.10", "H134": "O153 0.98", "Ta152": "O159 1.95, O121 1.96, O161 1.97, O156 1.98, O114 2.10, O128 2.21, O153 2.31", "O153": "H134 0.98, H155 1.00, Ta152 2.31"}, "bader_charges_e": {"O114": -1.51, "H134": 0.65, "Ta152": 2.97, "O153": -1.29}, "gap_eV": {"r²SCAN+rVV10": 4.91, "HSE06-D3(BJ)": 6.04}, "dipole_e_Å": 0.27}, {"state": "the surface after the step", "is": "a minimum", "bonded_neighbours_Å": {"O114": "Al110 1.80, Al100 1.92, Ta152 1.99", "Ta152": "O161 1.93, O121 1.94, O159 1.95, O156 1.97, O114 1.99, O128 2.21"}, "bader_charges_e": {"O114": -1.46, "Ta152": 2.96}, "gap_eV": {"r²SCAN+rVV10": 4.72, "HSE06-D3(BJ)": 5.73}, "band_edges_from_the_vacuum_eV": {"r²SCAN+rVV10": {"highest_filled": -5.89, "lowest_empty": -1.17}, "HSE06-D3(BJ)": {"highest_filled": -6.67, "lowest_empty": -0.93}}, "dipole_e_Å": 0.6}, {"state": "the leaving gas", "is": "a molecule of H₂O", "lengths_Å": {"H134–O153": 0.96}, "stiff_vibrations_per_cm": [1637, 3781, 3884], "bonded_neighbours_Å": {"H134": "O153 0.96", "O153": "H155 0.96, H134 0.96"}, "bader_charges_e": {"H134": 0.62, "O153": -1.25}, "homo_lumo_gap_eV": {"r²SCAN+rVV10": 7.2, "HSE06-D3(BJ)": 7.95}}]}, "structures": {"about": "Positions in Å of the reacting groups and the atoms that hold them, with the vacuum along +z. The slab is periodic in its plane, so two bonded atoms may be printed a cell apart. The minima and saddles are r²SCAN+rVV10's.", "the path's start": "Al100 1.77 5.20 11.28; Al110 2.74 7.80 11.71; O114 1.68 6.65 12.64; O121 0.69 4.38 12.64; O128 3.14 4.68 12.60; H134 0.90 7.13 12.93; Ta152 1.65 4.89 14.27; O153 0.31 6.26 14.85; H155 -0.55 6.11 14.44; O156 2.85 3.37 14.80; O159 2.92 6.12 15.10; O161 0.54 3.80 15.49", "the saddle": "Al100 1.78 5.23 11.29; Al110 2.69 7.77 11.75; O114 1.66 6.59 12.64; O121 0.68 4.36 12.68; O128 3.20 4.65 12.61; H134 0.85 6.94 13.59; Ta152 1.74 4.99 14.20; O153 0.36 6.66 14.58; H155 -0.52 6.39 14.25; O156 2.79 3.43 14.81; O159 2.96 6.25 15.05; O161 0.58 4.27 15.60", "the path's end": "Al100 1.77 5.22 11.28; Al110 2.66 7.74 11.77; O114 1.62 6.56 12.62; O121 0.67 4.33 12.66; O128 3.19 4.66 12.60; H134 0.46 7.44 14.09; Ta152 1.67 5.11 14.15; O153 0.11 6.73 14.67; H155 -0.66 6.44 14.12; O156 2.76 3.59 14.80; O159 2.81 6.43 15.03; O161 0.49 4.38 15.53"}, "run_times": ["search for the lowest product with the learned potential PET-MAD and D3(BJ), 6 runs (160 to 164 atoms): 415 to 802 s each on 16 vCPUs (AMD EPYC, Intel Xeon).", "first guesses at the step's saddles with the learned potential PET-MAD and D3(BJ), 6 runs (160 to 164 atoms): 425 to 945 s each on 16 vCPUs (AMD EPYC, Intel Xeon).", "relaxations with a learned potential, and not DFT, 6 runs (158 to 162 atoms): 20 to 63 s each on one shared H100.", "checks of the proposed structures with the learned potential PET-MAD and D3(BJ), 7 runs (160 to 164 atoms): 43 to 234 s each on 8 vCPUs (AMD EPYC).", "r²SCAN+rVV10 relaxation in VASP, with the learned potential PET-MAD choosing the steps (154 atoms): 700 s on 16 vCPUs (AMD EPYC).", "r²SCAN+rVV10 single point in VASP, after a rough start in RPBE, 36 runs (154 to 162 atoms): 290 to 2,173 s each on 32 vCPUs (AMD EPYC, Intel Xeon).", "r²SCAN+rVV10 relaxation of a molecule in VASP, with the learned potential PET-MAD choosing the steps, 3 runs (3 to 6 atoms): 92 to 480 s each on 8 vCPUs (AMD EPYC, Intel Xeon).", "r²SCAN+rVV10 single point of a molecule in VASP, after a rough start in RPBE, 3 runs (3 to 6 atoms): 86 to 684 s each on 8 vCPUs (AMD EPYC, Intel Xeon).", "r²SCAN+rVV10 relaxation in VASP, with the learned potential PET-MAD choosing the steps, 32 runs (158 to 162 atoms): 378 to 1,013 s each on 32 vCPUs (AMD EPYC, Intel Xeon).", "relaxations with the learned potential PET-MAD and D3(BJ), 6 runs (158 to 162 atoms): 169 to 372 s each on 16 vCPUs (AMD EPYC, Intel Xeon).", "search for the step's paths with the learned potential PET-MAD and D3(BJ) (162 atoms): 7,159 s on 16 vCPUs (AMD EPYC).", "searches for saddles and their ends with a learned potential, and not DFT, 3 runs (162 atoms): 34 to 271 s each on one shared H100.", "turning groups about their bonds, with no energies: 4 s on 4 vCPUs (AMD EPYC).", "r²SCAN+rVV10 search for saddles and their ends in VASP, with the learned potential PET-MAD choosing the steps (162 atoms): 15,326 s on 32 vCPUs (AMD EPYC).", "rev-vdW-DF2 single point in VASP, after a rough start in RPBE, 5 runs (159 to 162 atoms): 309 to 503 s each on 16 vCPUs (AMD EPYC, Intel Xeon).", "RPBE single point in VASP, after a rough start in RPBE, 5 runs (159 to 162 atoms): 276 to 427 s each on 16 vCPUs (AMD EPYC).", "HSE06-D3(BJ) single point in VASP, after a rough start in RPBE, 5 runs (159 to 162 atoms): 722 to 1,267 s each on 32 vCPUs (AMD EPYC, Intel Xeon).", "rev-vdW-DF2 single point of a molecule in VASP, after a rough start in RPBE (3 atoms): 40 s on 8 vCPUs (AMD EPYC).", "RPBE single point of a molecule in VASP, after a rough start in RPBE (3 atoms): 19 s on 8 vCPUs (AMD EPYC).", "HSE06-D3(BJ) single point of a molecule in VASP, after a rough start in RPBE (3 atoms): 29 s on 8 vCPUs (AMD EPYC).", "r²SCAN+rVV10 force constants by finite differences in VASP, 4 runs (159 to 162 atoms): 2,720 to 5,312 s each on 32 vCPUs (AMD EPYC, Intel Xeon).", "r²SCAN+rVV10 force constants by finite differences in VASP (3 atoms): 468 s on 8 vCPUs (AMD EPYC)."]}